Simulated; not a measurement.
{"formula": "BiScIn2O6", "space_group": "R3", "property": "dielectric response", "method": {"name": "r²SCAN perturbation theory, at 0 K", "program": "dft", "known_error": "In our tests of r²SCAN on salts of Pb or Bi, without spin–orbit coupling, the static permittivity was typically 17% from the measured one and up to 68% (12 crystals), and no electronic permittivity under 10 was compared with a measurement."}, "notes": ["r²SCAN can greatly overstate the polar distortion of a salt of Pb or Bi, and the frequencies and the static permittivity may then be well off.", "The indices and the reflectance, at normal incidence, hold well below the gap and above the vibrations, and the polarisability is by Clausius and Mossotti's relation. A single permittivity is a mean over directions, and the single index and the reflectance follow from the mean electronic permittivity. The principal indices are listed lowest first, and the birefringence is their spread.", "Tensors have x along a and y in the plane of a and b, and a Born tensor is that of the atom at its site's listed position, with a row for each direction of the field. An element's sites are numbered in the structure's order.", "The listed frequencies are harmonic, at Γ and transverse, with each degenerate set given once. Stability away from Γ wasn't calculated.", "The static permittivity is for a cell that keeps its shape, so it leaves out any part from a piezoelectric strain.", "The remaining notes are on the crystal's structure and ground state.", "With spin–orbit coupling a gap in r²SCAN is usually too narrow, so it needn't be nearer the real one than the gap without."], "caution": "Some of these results are doubtful; see the notes after them.", "structure": {"cell": {"a": 5.605, "c": 14.685}, "sites": [["Bi", "3a", 0, 0, 0], ["Sc", "3a", 0, 0, 0.4883], ["In", "3a", 0, 0, 0.2759], ["In", "3a", 0, 0, 0.7814], ["O", "9b", 0.0265, 0.6689, 0.5479], ["O", "9b", 0.0344, 0.2954, 0.3859]], "relaxed_in": "r²SCAN", "starting_structure": "a calculated one from the Alexandria database"}, "values": {"static_permittivity": 24.7, "electronic_permittivity": 5.07, "ionic_permittivity": 19.7, "refractive_index": 2.25, "principal_refractive_indices": [2.205, 2.273, 2.273], "birefringence": 0.068, "reflectance_below_the_gap": 0.148, "electronic_polarisability_Å3_per_formula_unit": 18.3, "static_permittivity_tensor": [[25.3, 0, 0], [0, 25.3, 0], [0, 0, 23.7]], "electronic_permittivity_tensor": [[5.17, 0, 0], [0, 5.17, 0], [0, 0, 4.86]], "born_charges_e": [{"site": "Bi", "mean": 4.55, "tensor": [[4.87, 0.1, 0], [-0.1, 4.87, 0], [0, 0, 3.91]]}, {"site": "Sc", "mean": 4.12, "tensor": [[4.12, -0.47, 0], [0.47, 4.12, 0], [0, 0, 4.12]]}, {"site": "In1", "mean": 3.41, "tensor": [[3.56, 0.09, 0], [-0.09, 3.56, 0], [0, 0, 3.12]]}, {"site": "In2", "mean": 3.43, "tensor": [[3.37, 0.11, 0], [-0.11, 3.37, 0], [0, 0, 3.56]]}, {"site": "O1", "mean": -2.6, "tensor": [[-2.88, 0.16, -0.58], [0.18, -2.31, 0.6], [-0.5, 0.71, -2.61]]}, {"site": "O2", "mean": -2.57, "tensor": [[-3.09, 0.35, -0.76], [0.21, -2.34, -0.03], [-0.91, -0.1, -2.29]]}], "infrared_active_frequencies_cm-1": [113, 121, 167, 182, 228, 231, 262, 274, 299, 328, 334, 374, 377, 439, 463, 522, 555, 596], "permittivity_that_each_adds": [0.85, 3.85, 0.01, 0.2, 3.55, 3.74, 0.04, 0.85, 3.54, 0.35, 1.35, 0.4, 0.28, 0.38, 0.19, 0.09, 0.01, 0.0], "other_optical_frequencies_cm-1": [], "highest_polar_longitudinal_frequency_cm-1": 604}, "ground_state": {"method": "r²SCAN", "program": "dft", "energy_above_hull_meV_per_atom": 78, "magnetic_order": "none"}, "notes_on_the_results": {"notes": ["The k-mesh may be coarse for the vibrations. It wasn't refined further, since a small error in their forces would change the static permittivity by under 4%.", "Of the 19.7 that the ions add to the mean permittivity, 3.85 comes from the vibration at 121 cm⁻¹ (kinetic energy 58% Bi, 26% In and 12% O), 3.74 from that at 231 cm⁻¹ (68% O and 29% In) and 3.55 from that at 228 cm⁻¹ (68% O and 24% In). The lowest vibration that adds 0.1 or more is at 113 cm⁻¹ (48% Bi and 40% In), and adds 0.85. The polar vibrations' mean frequency, weighted by what each adds and taken over inverse squares, is 189 cm⁻¹.", "The lowest optical vibration's kinetic energy is 48% Bi and 40% In, and the highest one's 100% O.", "The remaining notes are on the crystal's structure and ground state.", "Without spin–orbit coupling, a wide gap in r²SCAN of an oxide of Bi is typically within about 10% of the measured edge of absorption."]}, "run_times": {"this_property": ["r²SCAN DFPT Γ-point phonons, permittivity and Born charges with their ground state (10 atoms, 4×4×4 k-mesh, further k-points of its own for the field's response): 34 s on 16 vCPUs (Intel Xeon)."]}}